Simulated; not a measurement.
{"formula": "Ag2Ga2TeS3", "space_group": "C2", "property": "orbital make-up of the electronic states", "method": {"name": "r²SCAN, with Löwdin's projections of the states", "program": "our DFT code", "known_error": "In our tests on 61 crystals, our DFT code and VASP agreed within 0.05 eV on a centre and 1 point on a share nine times in ten, but another choice of orbitals often changes a share by 10 to 60% of itself, and typically moves a centre by 0.1 eV, or by 0.3 for an early metal's d and 0.7 for a metal's p."}, "notes": ["Our DFT code projects the states on free atoms' orbitals, made orthogonal by Löwdin's method, and our own script averages over energy, so counts and shares are approximate.", "A shell's centre is the mean energy of the middle 80% of its filled states, over all its element's atoms, and its marks are the means around their 10% and 90% points. Its count includes its share of the bonds, so a formally empty shell has one too.", "Energies are from the valence-band top, and states are counted down to −12 eV, or −17 for Ga 4s, Ga 4p, Te 5s, Te 5p and S 3p. A shell may have gaps between its marks, so its centre is a mean and needn't be a level. Weight in a distant band can pull a mark far out, and the centre too.", "The shares of the highest filled and the lowest empty state are means over any states that are degenerate with them. Those within 0.3 eV can differ, since a flatter band nearby can outweigh that state.", "These states are calculated without spin–orbit coupling, which would split Te 5p.", "The remaining notes are on the crystal's structure and ground state.", "r²SCAN puts Cu's and Ag's filled d levels too high, so such a compound's gap is typically 0.6 to 1.1 eV too narrow, and can close."], "caution": "Some of these results are doubtful; see the notes after them.", "structure": {"cell": {"a": 12.137, "b": 5.794, "c": 6.043, "beta": 117.6}, "sites": [["Ag", "4c", 0.1429, 0, 0.8713], ["Ga", "4c", 0.1291, 0.458, 0.3925], ["Te", "2a", 0, 0.7061, 0], ["S", "2b", 0, 0.2491, 0.5], ["S", "4c", 0.2499, 0.7134, 0.704]], "relaxed_in": "r²SCAN", "starting_structure": "a calculated one, made by putting other elements into a structure from the Materials Project or the Crystallography Open Database and relaxing it with the learned potential PET-OMat"}, "values": {"filled_shells": {"Ag 4d": {"electrons_per_atom": 9.9, "centre_eV": -3.16, "lower_mark_eV": -4.3, "upper_mark_eV": -1.4}, "Ga 4s": {"electrons_per_atom": 1.0, "centre_eV": -7.76, "lower_mark_eV": -13.6, "upper_mark_eV": -4.0}, "Ga 4p": {"electrons_per_atom": 1.7, "centre_eV": null, "lower_mark_eV": null, "upper_mark_eV": -1.8}, "Te 5s": {"electrons_per_atom": 1.7, "centre_eV": -10.88, "lower_mark_eV": -11.3, "upper_mark_eV": -6.5}, "Te 5p": {"electrons_per_atom": 4.4, "centre_eV": -2.23, "lower_mark_eV": -5.1, "upper_mark_eV": -0.3}, "S 3p": {"electrons_per_atom": 4.7, "centre_eV": -3.24, "lower_mark_eV": -5.9, "upper_mark_eV": -0.8}}, "shares_within_0.3_eV_of_the_valence_band_top_percent": {"Te 5p": 36, "S 3p": 35, "Ag 4d": 23, "Ga 4p": 2, "the rest": 3}, "shares_within_0.3_eV_of_the_conduction_band_bottom_percent": {"Ga 4s": 24, "S 3p": 9, "Te 5s": 5, "Te 5p": 4, "Ga 4p": 3, "Ag 4d": 1, "the rest": 54}, "shares_of_the_highest_filled_state_percent": {"S 3p": 52, "Te 5p": 22, "Ag 4d": 22, "Ga 4p": 1, "the rest": 2}, "shares_of_the_lowest_empty_state_percent": {"Ga 4s": 25, "Te 5s": 6, "S 3p": 3, "Ga 4p": 3, "Te 5p": 3, "Ag 4d": 1, "the rest": 60}}, "ground_state": {"method": "r²SCAN", "program": "our DFT code", "energy_above_hull_meV_per_atom": 25, "magnetic_order": "none"}, "notes_on_the_results": {"notes": ["Part of Ga 4p lies far down, among the s bands, which pull its lower mark down to −13.1 eV, and can pull its centre too, which comes out at −6.00 eV, so neither is given as a value.", "The rest of the states lies in shells that aren't named, such as most elements' outer s, or in no orbital, as between the atoms. At the conduction-band bottom it is so large that the named shells are a poor description. Most metals' empty p shells aren't projected on, so their neighbours' counts and shares take in part of that weight."]}, "run_times": {"this_property": ["Our DFT code, r²SCAN single point with density of states (8 atoms, 5×5×5 k-mesh, 11×11×11 k-mesh for the density of states): 22 s on 16 vCPUs (AMD EPYC)."]}}